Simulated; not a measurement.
{"formula": "Cs2AgPuBr6", "space_group": "P-3m1", "property": "refractive index and optical absorption", "method": {"name": "r²SCAN+rVV10 by independent particles, moved to HSE06's gap, without excitons, local fields, phonons or spin–orbit coupling", "program": "dft", "known_error": "We have no test on magnets, and in our tests on 54 other crystals with direct gaps over 1.2 eV, it missed the refractive index measured below the gap by 3% on average."}, "notes": ["Spin–orbit coupling, which is left out, splits a partly filled f shell, and may change the gap and this spectrum markedly.", "The onsets share the error of HSE06's gap. We have no test on such magnets, and in our tests on four magnetic dioxides of actinides HSE06 missed the measured gap by 0.3 eV on average.", "The remaining notes are on the crystal's structure and ground state.", "A partly filled 5f shell has several states in r²SCAN, and a calculation can end in one that is up to 0.1 eV per atom above the lowest, with another gap and another ranking of the magnetic orders.", "r²SCAN puts the filled 5f levels of plutonium too high and the empty ones too low, so the real gap may be much wider than r²SCAN's, as it was by 1.5 to 2 eV in our tests of three dioxides.", "With spin–orbit coupling a gap in r²SCAN+rVV10 is usually too narrow, so it needn't be nearer the real one than the gap without.", "r²SCAN+rVV10 can choose the wrong magnetic order, or give one to a crystal that really has none."], "caution": "Some of these results are doubtful; see the notes after them.", "values": {"refractive_index_at_long_wavelengths": 1.78, "electronic_permittivity": 3.19, "refractive_index_at_589_nm": 1.81, "refractive_index_at_589_nm_by_polarisation": {"across c": 1.81, "along c": 1.83}, "birefringence_at_long_wavelengths": 0.021, "birefringence_at_589_nm": 0.024, "abbe_number": 37, "onset_of_direct_absorption_at_1_per_μm_eV": 3.63, "onset_above_band_gap_eV": 0.33, "onset_of_direct_absorption_at_10_per_μm_eV": 5.43, "direct_absorption_at_589_nm_per_μm": 0, "efficiency_of_an_ideal_solar_cell_0.5_μm_thick_by_direct_absorption_percent": 0.6}, "structure": {"cell": {"a": 7.775, "c": 6.674}, "sites": [["Cs", "2d", "1/3", "2/3", 0.2395], ["Ag", "1a", 0, 0, 0], ["Pu", "1b", 0, 0, 0.5], ["Br", "6i", 0.1728, 0.8272, 0.7491]], "relaxed_in": "r²SCAN+rVV10", "starting_structure": "a calculated one from the Alexandria database"}, "ground_state": {"method": "r²SCAN+rVV10", "program": "dft", "energy_above_hull_meV_per_atom": 0, "magnetic_order": "ferromagnetic", "kind_of_order_is_decided_in_this_method": false}, "notes_on_the_results": {"notes": ["Every transition is moved up by 2.23 eV, which makes the least direct gap 3.32 eV, as in HSE06. That is also its band gap, to within 0.02 eV.", "The transition across r²SCAN+rVV10's least direct gap, at L, is forbidden or nearly so: its Kane energy 2|p|²/m is under 0.01 eV. No transition at that point up to 3.0 eV higher has a mean Kane energy of 1 eV.", "Direct absorption that is under 1 per μm, but can still matter in a thick piece, begins at the least direct gap of 3.32 eV.", "Some polarisation reaches 1 per μm at 3.50 eV, and each has done so by 4.38 eV. But they don't all reach it at once until 5.12 eV. By axis, it is first reached at 3.53 eV across c and 4.38 eV along c.", "Up to 10 eV, the mean ε₂, smoothed by 0.1 eV, has peaks of 0.32 at 4.5 eV, 0.90 at 5.6 eV, 1.1 at 6.4 eV and 4.4 at 8.7 eV.", "The shift exceeds the gap that it corrects, so the strength of the absorption near the edge is uncertain. Where that absorption is strong, the index is uncertain too, even at long wavelengths. In a magnet one shift for all transitions is crude, and those within an ion's own shell, which colour many such crystals, are missing. Its magnetic order, with its orbitals, has less symmetry than the given structure, and so adds to any difference between polarisations. Domains, or warmth, would average that part out. With Pu, spin–orbit coupling could lower the edge by anything from almost nothing to about 1.2 eV, and no value from this spectrum is corrected for that. If p, d or f levels of Pu form a band edge, spin–orbit coupling mixes them, which can brighten a weak or forbidden transition, though not one that parity forbids, and can shrink the spread between polarisations. r²SCAN+rVV10 misplaces the f levels of Pu, so the transitions from or to them are unreliable.", "The order of its spins splits polarisations that the given structure makes alike, so the spread of the onsets is unsure, and the birefringence may owe something to that order.", "The remaining notes are on the crystal's structure and ground state.", "The ground state's moments on plutonium are the spins alone, without the orbital moments that spin–orbit coupling brings. The real moments on plutonium, and their order, may be quite different, or they may vanish.", "The magnetic order is undecided, since the lowest states are too close to rank with confidence.", "A distortion to a lower symmetry strains the crystal by up to 0.6% and shifts atoms by up to 0.06 Å, which is averaged out in the structure that is given."]}, "run_times": {"this_property": ["HSE06 single point with band energies, 2 runs (10 atoms, 3×3×3 k-mesh, bands at 5 k-points, spin-polarised): 4.3 to 6.0 min each on 16 vCPUs (Intel Xeon).", "PBEsol+U single point, 3 runs (10 atoms, 9 k-points, spin-polarised): 8 to 30 s each on 4 vCPUs (Intel Xeon), summing to 49 s.", "PBEsol+U search for the lowest filling of the orbitals (10 atoms, 9 k-points, spin-polarised, light settings): 59 s on 4 vCPUs (Intel Xeon).", "r²SCAN+rVV10 single point with independent-particle optics, 2 runs (10 atoms, 135 k-points, spin-polarised): 74 s (1 k-point for the optics, 30 empty bands) and 7.1 min (72 empty bands, k·p interpolation between the k-points) on 16 vCPUs (Intel Xeon).", "Together these used 5.1 vCPU-hours."]}}